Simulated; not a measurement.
{"formula": "AgInCr4Se8", "space_group": "F-43m", "property": "magnetic ordering temperature, exchange couplings and magnons", "method": {"name": "r²SCAN fit to collinear orders' energies, with a classical Monte Carlo", "program": "The DFT code and UppASD 6.0.2", "known_error": "On insulators in our tests, it came within a quarter of the measured ordering temperature for 8 of 17, and was mostly too high."}, "notes": ["The couplings are from the energies of collinear orders, with the relaxed crystal held. 9 runs were made, in cells of up to 28 atoms. The k-meshes have 32 to 64 points.", "The magnons are from linear spin-wave theory without anisotropy.", "The Curie–Weiss temperature is much rougher than an ordering temperature, and can have the wrong sign where couplings compete.", "A coupling's neighbours are the number of such pairs that an atom of its first site has, on average.", "With the same couplings, quantum spins S would have mean-field and Curie–Weiss temperatures (S + 1)/S times as large as these classical ones.", "For Cr, Mn, Fe and Ni, r²SCAN's couplings are about 1.2 to 2.2 times too strong (judging by Alaei et al., arXiv:2504.15764). Classical spins order too low, which partly hides that in the temperature.", "The remaining notes are on the crystal's structure and ground state.", "r²SCAN can choose the wrong magnetic order, or give one to a crystal that really has none."], "caution": "Some of these results are doubtful; see the notes after them.", "structure": {"cell": {"a": 10.78}, "sites": [["Ag", "4a", 0, 0, 0], ["In", "4c", 0.25, 0.25, 0.25], ["Cr", "16e", 0.6292, 0.6292, 0.6292], ["Se", "16e", 0.389, 0.389, 0.389], ["Se", "16e", 0.8613, 0.8613, 0.8613]], "relaxed_in": "r²SCAN", "starting_structure": "a calculated one from the Materials Project"}, "values": {"curie_temperature_K": 190, "mean_field_temperature_K": 355, "curie_weiss_temperature_K": 355, "model_keeps_the_order": true, "magnon_bandwidth_meV": 82, "spin_wave_stiffness_meV_Å2": 112, "exchange_stiffness_pJ_per_m": 1.7, "mean_spins_with_what_they_induce_μB": {"Cr": 3.0}, "chief_couplings": [{"pair": "Cr–Cr", "distance_Å": 3.68, "neighbours": 3, "J_meV": 22.8}, {"pair": "Cr–Cr", "distance_Å": 3.94, "neighbours": 3, "J_meV": 7.7}]}, "measured": ["Measured on Ag0.5In0.5Cr2Se4 (alloy): Curie temperature 50 K."], "ground_state": {"method": "r²SCAN", "program": "dft", "energy_above_hull_meV_per_atom": 0, "magnetic_order": "ferromagnetic"}, "notes_on_the_results": {"notes": ["They are fitted to E = −Σ J e·e over pairs of unit vectors, so a positive J favours parallel spins. There are 3 couplings, out to 6.6 Å, which take in those of longer bonds. Of the couplings, 1 is too small to tell from none, and taken as none. The fit misses the energies by 3.1 meV per spin, where those energies span 66 meV per spin. So large a misfit could hide weak couplings that matter, so the results are rough.", "All of one atom's couplings add up to: Cr +91.7 meV.", "In the model this order is stable against every small turn, so no spiral, canting or other order lies lower.", "The remaining notes are on the crystal's structure and ground state.", "The gap depends on the magnetic order: on the k-points of the final runs in r²SCAN, an order with opposed spins at +6.9 meV per Cr has a gap about 0.5 eV wider than the given order's.", "Without a U, the gap in r²SCAN of a compound with moments on an open d shell can be several times too narrow."]}, "run_times": {"this_property": ["r²SCAN single point, 2 runs (14 atoms, 4×4×4 k-mesh, spin-polarised): 15 to 26 s each on 4 vCPUs (AMD EPYC).", "r²SCAN single point, 7 runs (28 atoms, spin-polarised): from 20 s (32 k-points) to 73 s (36 k-points) on 16 vCPUs (AMD EPYC), summing to 5.3 min.", "UppASD, classical Heisenberg Monte Carlo temperature scan with the model's ground state and spin waves (4 spins and 12 couplings per cell, supercells of some thousands of spins): 14 s on 16 vCPUs (Intel Xeon).", "Together these used 91 vCPU-minutes."]}}